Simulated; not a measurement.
{"formula": "Zr2Cr3Fe", "space_group": "Amm2", "property": "orbital make-up of the electronic states", "method": {"name": "r²SCAN, with Löwdin's projections of the states", "program": "our DFT code", "known_error": "In our tests on 61 crystals, our DFT code and VASP agreed within 0.05 eV on a centre and 1 point on a share nine times in ten, but another choice of orbitals often changes a share by 10 to 60% of itself, and typically moves a centre by 0.1 eV, or by 0.3 for an early metal's d and 0.7 for a metal's p."}, "notes": ["Our DFT code projects the states on free atoms' orbitals, made orthogonal by Löwdin's method, and our own script averages over energy, so counts and shares are approximate.", "A shell's centre is the mean energy of the middle 80% of its filled states, over all its element's atoms, and its marks are the means around their 10% and 90% points. Its count includes its share of the bonds, so a formally empty shell has one too.", "Energies are from the Fermi level, and states are counted down to −12 eV, or −17 for Zr 4d and Cr 3d. A shell may have gaps between its marks, so its centre is a mean and needn't be a level. Weight in a distant band can pull a mark far out, and the centre too.", "Densities of states are of both spins, and are converged to about 5%, except beside narrow peaks and in dips. Those at the Fermi level are averaged over about 0.1 eV, so beside a steep edge they take in its tail.", "The rest of the states lies in shells that aren't named, such as most elements' outer s, or in no orbital, as between the atoms. Most metals' empty p shells aren't projected on, so their neighbours' counts and shares take in part of that weight.", "The remaining notes are on the crystal's structure and ground state.", "r²SCAN puts the magnetic metals Cr, Fe and Co too low in energy beside many of their compounds, so one that has been made can seem unstable, most of all where that element is among its competing phases.", "A non-collinear magnetic order, of which none was calculated, may be lower.", "r²SCAN can give a metal moments that are too large, or that the real one lacks, and can choose the wrong order.", "r²SCAN's large moments on Cr made several metals' volumes over 5% too large in our tests."], "caution": "The crystal's structure or ground state is in some doubt; see the notes after the results.", "structure": {"cell": {"a": 8.239, "b": 5.117, "c": 9.193}, "sites": [["Zr", "4c", 0.1952, 0, 0], ["Zr", "4c", 0.3177, 0, 0.3322], ["Cr", "2a", 0, 0, 0.5028], ["Cr", "2b", 0.5, 0, 0.8359], ["Cr", "4c", 0.261, 0, 0.6645], ["Cr", "4d", 0, 0.2448, 0.254], ["Fe", "4e", 0.5, 0.2435, 0.0805]], "relaxed_in": "r²SCAN", "starting_structure": "a calculated one from the Materials Project"}, "values": {"filled_shells": {"Zr 4d": {"electrons_per_atom": 3.1, "centre_eV": -1.79, "lower_mark_eV": -3.8, "upper_mark_eV": -0.4}, "Cr 3d": {"electrons_per_atom": 5.0, "centre_eV": -1.94, "lower_mark_eV": -3.3, "upper_mark_eV": -0.6}, "Fe 3d": {"electrons_per_atom": 6.7, "centre_eV": -2.53, "lower_mark_eV": -3.9, "upper_mark_eV": -0.7}}, "states_at_the_fermi_level_per_eV_per_atom": 0.88, "mean_states_per_eV_per_atom_in_ranges_from_the_fermi_level": {"−1.5 to 0 eV": 1.21, "−0.3 to 0 eV": 0.88, "0 to 0.3 eV": 0.82, "0 to 1.5 eV": 1.02}, "shares_at_the_fermi_level_percent": {"Cr 3d": 42, "Zr 4d": 31, "Fe 3d": 12, "the rest": 16}, "states_at_the_fermi_level_per_eV_per_atom_of_its_element": {"Zr 4d": 0.8, "Cr 3d": 0.73, "Fe 3d": 0.64}}, "ground_state": {"method": "r²SCAN", "program": "our DFT code", "energy_above_hull_meV_per_atom": 129, "magnetic_order": "ferrimagnetic"}, "notes_on_the_results": {"notes": ["Within 1.5 eV of the Fermi level the density of states, per eV and atom and averaged over about 0.1 eV, is highest (1.43) at the lower end of that range. Within 1.5 eV of the Fermi level it is lowest (0.74) at +0.25 eV.", "The remaining notes are on the crystal's structure and ground state.", "Another structure of this formula, one built by analogy with a form of Zr₂V₃Fe, in space group C2/m, lies 6 meV per atom below the crystal.", "In its magnetic order, a distortion strains the crystal by up to 1.4% and shifts atoms by up to 0.05 Å, which is averaged out in the structure that is given."]}, "run_times": {"this_property": ["Our DFT code, r²SCAN single point with density of states (12 atoms, 320 k-points, 1,680-point k-mesh for the density of states, spin-polarised): 4.4 min on 16 vCPUs (AMD EPYC)."]}}